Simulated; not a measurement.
{"formula": "Cu2GeO3", "space_group": "Cc", "property": "elastic stiffness", "method": {"name": "r²SCAN, from the stresses under strains of about 1% with the atoms relaxed, at 0 K", "program": "dft", "known_error": "In our tests of r²SCAN on semiconductors and insulators without moments, the bulk modulus was typically 6% from the measured one (167 crystals), and the shear modulus 4%, mostly too high (57)."}, "notes": ["The constants are the independent ones, in Voigt's notation, with x along a and y in the plane of a and b.", "The first three moduli are a polycrystal's, as Hill's means of Reuss's and Voigt's bounds, and they give the sound speeds and the Debye temperature. The hydrostatic bulk modulus is a single crystal's, in the limit of zero pressure. The minimum conductivity is Cahill's estimate of what vibrations alone would carry in the same solid fully disordered, at high temperature, and isn't the crystal's.", "An elastically stable crystal can still have unstable vibrations.", "The remaining notes are on the crystal's structure and ground state.", "r²SCAN binds monovalent Cu in oxides too weakly against divalent Cu and the metal, by about 0.1 eV for each Cu atom in our test against measurement. So it makes Cu₂O unstable against CuO and Cu, though the real one is stable.", "r²SCAN puts Cu's and Ag's filled d levels too high, so such a compound's gap is typically 0.8 to 1.5 eV too narrow, and can close."], "caution": "Some of these results are doubtful; see the notes after them.", "values": {"bulk_modulus_GPa": 80.9, "shear_modulus_GPa": 23.6, "young_modulus_GPa": 64.6, "poisson_ratio": 0.37, "elastically_stable": true, "elastic_constants_GPa": {"C11": 80.7, "C12": 61.1, "C13": 72.7, "C22": 95.8, "C23": 91.2, "C33": 174, "C44": 32.3, "C55": 32.9, "C66": 29.5, "C15": 7.1, "C25": -2.8, "C35": -3.3, "C46": -17.0}, "density_g_per_cm3": 5.52, "hydrostatic_bulk_modulus_GPa": 72.8, "bulk_modulus_bounds_GPa": [72.8, 88.9], "shear_modulus_bounds_GPa": [20.0, 27.3], "universal_anisotropy_index": 2.1, "bulk_over_shear_modulus": 3.42, "young_moduli_along_x_y_z_GPa": [36.8, 36.7, 81.6], "linear_compressibilities_along_x_y_z_per_TPa": [9.39, 5.38, -1.03], "longitudinal_sound_speed_km_per_s": 4.51, "transverse_sound_speed_km_per_s": 2.07, "mean_sound_speed_km_per_s": 2.33, "debye_temperature_K": 300, "minimum_lattice_thermal_conductivity_W_per_m_K": 0.9}, "structure": {"cell": {"a": 5.486, "b": 10.647, "c": 5.364, "beta": 107.81}, "sites": [["Cu", "4a", 0, 0.1282, 0], ["Cu", "4a", 0.1721, 0.197, 0.6086], ["Ge", "4a", 0.556, 0.0827, 0.4561], ["O", "4a", 0.1832, 0.4618, 0.2957], ["O", "4a", 0.2072, 0.2769, 0.9268], ["O", "4a", 0.2228, 0.0807, 0.3657]], "relaxed_in": "r²SCAN", "starting_structure": "a calculated one from the Open Quantum Materials Database"}, "ground_state": {"method": "r²SCAN", "program": "dft", "energy_above_hull_meV_per_atom": 182, "magnetic_order": "none"}, "notes_on_the_results": {"notes": ["The crystal is so anisotropic that its polycrystal's shear modulus, and what follows from that, is only a rough guide.", "The remaining notes are on the crystal's structure and ground state.", "The crystal's relaxation moved far from the starting structure.", "Another structure of this formula, one built by analogy in space group P2_12_12_1, lies 12 meV per atom below the crystal."]}, "run_times": {"this_property": ["r²SCAN relaxation in a fixed cell for the elastic constants, 9 runs (12 atoms, 13×13×13 k-mesh): from 86 s (2 steps) to 11 min (7 steps) on 16 vCPUs, summing to 63 min.", "r²SCAN single point for the elastic constants (12 atoms, 13×13×13 k-mesh): 41 s on 16 vCPUs (AMD EPYC).", "Together these used 17 vCPU-hours."]}}